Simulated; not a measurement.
{"formula": "WNi8Ir2", "space_group": "P-1", "property": "Mössbauer parameters", "of": {"nucleus": "193Ir"}, "method": {"name": "r²SCAN", "program": "dft", "known_error": "These runs use the DFT code's usual PAW data, as the ground state did."}, "notes": ["The hyperfine field rests on the calculated magnetic order, leaves out its orbital and dipolar parts, which can be as large, and isn't given as a value. It has hardly been tested at this nucleus, and may be several times off.", "Spin–orbit coupling is left out, which can move the gradients at and beside W and Ir. In our tests it moved some heavy elements' by next to nothing, and Bi's in Bi₂Se₃ by over half.", "The gradients are those of the magnetic state, whose order, uneven filling of the orbitals or slight distortion can give a site a gradient or an asymmetry that the structure's symmetry forbids.", "Where the asymmetry is near 1, the signs and Vzz's axis say little."], "caution": "The crystal's structure or ground state is in some doubt; see the notes after the results.", "values": {"sites": {"Ir": {"isomer_shift_mm_per_s": 0.92, "quadrupole_splitting_mm_per_s": 0.34, "Vzz_1e21_V_per_m2": 2.0, "asymmetry": 0.83, "Vzz_axis": "at 56° to its shortest bond (to Ni)", "contact_hyperfine_field_T": null}}}, "structure": {"cell": {"a": 4.378, "b": 4.455, "c": 6.678, "alpha": 89.41, "beta": 83.45, "gamma": 80.18}, "sites": [["W", "1a", 0, 0, 0], ["Ni", "2i", 0.0859, 0.8182, 0.6392], ["Ni", "2i", 0.1799, 0.6378, 0.2669], ["Ni", "2i", 0.272, 0.4552, 0.9111], ["Ni", "2i", 0.4527, 0.0922, 0.1792], ["Ir", "2i", 0.3641, 0.2726, 0.5496]], "relaxed_in": "r²SCAN", "starting_structure": "a calculated one from the Alexandria database"}, "ground_state": {"method": "r²SCAN", "program": "dft", "energy_above_hull_meV_per_atom": 92, "magnetic_order": "ferromagnetic", "kind_of_order_is_decided_in_this_method": false}, "notes_on_the_results": {"notes": ["The parameters are for atoms at rest. Velocities are for the γ ray of 73 keV. The splitting has the sign of eQVzz, for the ground level's tabulated quadrupole moment Q of +751 mb (Stone, IAEA, INDC(NDS)-0833, 2021).", "At Ir the calculation gives a contact hyperfine field of −18.0 T, counted as positive along the crystal's net spin moment.", "By Löwdin's projections in the DFT code, Ir's d orbitals hold 7.99 electrons, and dxy + dx²−y² − (dxz + dyz)/2 − dz² is −0.08, with z along the axis of Vzz. These counts move charge from anions to cations, so they compare only between sites with like neighbours, and to about 0.03 electron. A positive imbalance makes Vzz more positive, but uneven p orbitals, which aren't counted, often outweigh it.", "The isomer shift is against Ir metal, from the density at the nucleus by a straight line that is fitted to the measured shifts of 7 sites. So few sites make the known error itself unsure, and five of them are complex ions, which we calculated in salts of our own choice.", "The remaining notes are on the crystal's structure and ground state.", "The magnetic order is undecided, since the lowest states are too close to rank with confidence. DFT often gives a metal weak moments that the real one lacks, so this one's may not be real."]}, "run_times": {"this_property": ["r²SCAN single point with electric field gradients (11 atoms, 1,540 k-points, spin-polarised): 5.7 min on 16 vCPUs (Intel Xeon).", "r²SCAN single point with electric field gradients on a coarser k-mesh as a check (11 atoms, 720 k-points, spin-polarised): 3.6 min on 16 vCPUs (Intel Xeon).", "r²SCAN single point (11 atoms, 720 k-points, spin-polarised): 4.3 min on 16 vCPUs (AMD EPYC).", "Together these used 3.6 vCPU-hours."]}}